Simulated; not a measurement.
{"formula": "Rh4AuZnGa2", "space_group": "P4/mmm", "property": "Mössbauer parameters", "of": {"nucleus": "197Au"}, "method": {"name": "r²SCAN", "program": "dft", "known_error": "Those of linear gold(I) were 11 to 38% too small, and those of square-planar gold(III) up to 1.9 mm/s off, most of all where the measured one is near zero."}, "notes": ["Spin–orbit coupling is left out, which can move the gradients at and beside Au. In our tests it moved some heavy elements' by next to nothing, and Bi's in Bi₂Se₃ by over half."], "structure": {"cell": {"a": 4.263, "c": 6.198}, "sites": [["Rh", "4i", 0, 0.5, 0.2633], ["Au", "1a", 0, 0, 0], ["Zn", "1d", 0.5, 0.5, 0.5], ["Ga", "1b", 0, 0, 0.5], ["Ga", "1c", 0.5, 0.5, 0]], "relaxed_in": "r²SCAN", "starting_structure": "a calculated one from the Open Quantum Materials Database"}, "values": {"sites": {"Au": {"isomer_shift_mm_per_s": null, "quadrupole_splitting_mm_per_s": -0.15, "Vzz_1e21_V_per_m2": -1.45, "asymmetry": 0, "Vzz_axis": "along c"}}}, "ground_state": {"method": "r²SCAN", "program": "dft", "energy_above_hull_meV_per_atom": 109, "magnetic_order": "none"}, "notes_on_the_results": {"notes": ["The parameters are for atoms at rest. Velocities are for the γ ray of 77.3 keV. The splitting has the sign of eQVzz, for the ground level's tabulated quadrupole moment Q of +547 mb (Stone, IAEA, INDC(NDS)-0833, 2021).", "At Au the isomer shift comes out as +1.55 mm/s.", "At Au, a coarser mesh of k-points changes the quadrupole splitting by 0.01 mm/s.", "By Löwdin's projections in the DFT code, Au's d orbitals hold 9.60 electrons, and dxy + dx²−y² − (dxz + dyz)/2 − dz² is −0.02, with z along the axis of Vzz. These counts move charge from anions to cations, so they compare only between sites with like neighbours, and to about 0.03 electron. A positive imbalance makes Vzz more positive, but uneven p orbitals, which aren't counted, often outweigh it.", "The isomer shift is against a source in Pt, from the density at the nucleus by a straight line that is fitted to the measured shifts of 12 sites. It misses those by nearly a fifth of their range, so the shift isn't given as a value."]}, "run_times": {"this_property": ["r²SCAN single point with electric field gradients (8 atoms, 3,528 k-points): 81 s on 4 vCPUs (Intel Xeon).", "r²SCAN single point with electric field gradients on a coarser k-mesh as a check (8 atoms, 1,694 k-points): 58 s on 4 vCPUs (Intel Xeon).", "r²SCAN single point (8 atoms, 768 k-points): 17 s on 4 vCPUs (AMD EPYC).", "Together these used 10 vCPU-minutes."]}}